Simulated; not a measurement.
{"formula": "Ag2CuF6", "space_group": "P2_1/c", "property": "Bader charges", "method": {"name": "r²SCAN+U (U = 3 eV on Cu), with Bader's analysis of the density", "program": "our DFT code", "known_error": "In our tests on over 100 crystals, our DFT code's and VASP's mean charges of an element differed by 0.01 e in the median, and by about 0.3 e at most, in perchlorates, where our DFT code's match a calculation with all the electrons."}, "notes": ["A Bader charge is not an oxidation state: in a salt it's usually smaller, and in an alloy it also counts how the atoms share the space.", "Our own script averages the atoms' charges, and gives any maximum of the density on a bond between two like atoms of a non-metal or metalloid to those atoms.", "The remaining notes are on the crystal's structure and ground state.", "r²SCAN+U can choose the wrong magnetic order, or give one to a crystal that really has none.", "Where Cu is beyond divalent, the gap and the moments can be false: r²SCAN with a U gave both to LaCuO₃, whose films are paramagnetic metals (Wang et al., arXiv:2504.07369, 2025)."], "caution": "The crystal's structure or ground state is in some doubt; see the notes after the results.", "values": {"mean_charges_e": {"Ag": 1.28, "Cu": 1.43, "F": -0.66}, "mean_basin_volumes_Å3": {"Ag": 16.1, "Cu": 9.4, "F": 14.8}}, "structure": {"cell": {"a": 5.602, "b": 4.974, "c": 10.413, "beta": 114.25}, "sites": [["Ag", "4e", 0.3164, 0.0264, 0.8186], ["Cu", "2a", 0, 0, 0], ["F", "4e", -0.0138, 0.7268, 0.6471], ["F", "4e", 0.2646, 0.7082, 0.4752], ["F", "4e", 0.3632, 0.1986, 0.1801]], "relaxed_in": "r²SCAN+U (U = 3 eV on Cu)", "starting_structure": "a calculated one from the Alexandria database"}, "ground_state": {"method": "r²SCAN+U", "program": "our DFT code", "energy_above_hull_meV_per_atom": 57, "magnetic_order": "antiferromagnetic"}, "notes_on_the_results": {"notes": ["The remaining notes are on the crystal's structure and ground state.", "Another structure of this formula, one from OQMD in space group P4_2/mnm, lies 13 meV per atom below the crystal.", "In its magnetic order, a distortion shifts atoms by up to 0.01 Å, which is averaged out in the structure that is given.", "The crystal has moments on Ag, which has no U, and in our tests on such compounds the gap in r²SCAN+U was typically a third of HSE06's."]}, "run_times": {"this_property": ["Our DFT code, r²SCAN+U single point with Bader charges (36 atoms, 80 k-points, spin-polarised): 99 s on 16 vCPUs (AMD EPYC)."]}}